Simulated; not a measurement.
{"formula": "BaTiO3", "space_group": "P4mm", "property": "an insulator's quasiparticle gap, with spin–orbit coupling", "method": {"name": "G₀W₀ with spin–orbit coupling, starting from the crystal as relaxed in r²SCAN", "program": "dft", "run_in": "G₀W₀ with spin–orbit coupling", "as_run": ["G₀W₀ from r²SCAN, by the DFT code, on the structure that r²SCAN relaxed in the DFT code, with the screening's full dependence on frequency and without phonons. Each band edge is then moved as spin–orbit coupling moves it in r²SCAN."], "by_quantity": ["band gap, least direct gap: G₀W₀ from r²SCAN, plus r²SCAN's shift by spin–orbit coupling"], "in_general": "One step of many-body perturbation theory corrects the band edges, usually r²SCAN's. With elements beyond Ni, each then moves as spin–orbit coupling moves it in r²SCAN. Excitons and phonons are left out. On 23 heavy-atom crystals it missed measured gaps by 0.2 eV on average and 0.9 at worst, mostly too wide. Beyond those, CsF's was 0.8 too narrow. Those tests extrapolated the basis, where this calculation takes the DFT code's correction for it, and their errors needn't hold where compact d or f levels form a band edge. The DFT code calculates the quasiparticle levels, and r²SCAN's with and without the coupling. Our own scripts extrapolate the first in k-points, apply the DFT code's correction for the incomplete basis, interpolate them onto the crystal's denser bands, and add the coupling's effect.", "caveats": ["No parameter was fitted to measurement, but r²SCAN is G₀W₀'s usual start here because it came nearest to measured gaps in tests, which may have included this crystal."]}, "notes": ["G₀W₀ from r²SCAN, by the DFT code, on the structure that r²SCAN relaxed in the DFT code, with the screening's full dependence on frequency and without phonons. Each band edge is then moved as spin–orbit coupling moves it in r²SCAN."], "caution": "Some of these results are doubtful; see the notes after them.", "values": {"band_gap_by_G₀W₀_plus_r²SCAN's_shift_by_spin–orbit_coupling_in_eV": 3.34, "least_direct_gap_by_G₀W₀_plus_r²SCAN's_shift_by_spin–orbit_coupling_in_eV": 3.81, "excess_of_the_least_direct_gap_over_the_band_gap_by_G₀W₀_plus_r²SCAN's_shift_by_spin–orbit_coupling_in_eV": 0.47}, "structure": {"cell": {"a": 3.972, "c": 4.113}, "sites": [["Ba", "1a", 0, 0, 0], ["Ti", "1b", 0.5, 0.5, 0.4819], ["O", "1b", 0.5, 0.5, 0.0391], ["O", "2c", 0.5, 0, 0.5221]], "relaxed_in": "r²SCAN", "starting_structure": "a measured one from the Crystallography Open Database"}, "notes_on_the_results": {"notes": ["Band gap in G₀W₀, with spin–orbit coupling: 3.34 eV, indirect, from A to Γ. The least direct gap is 3.81 eV, at Γ. Without the coupling the band gap is 3.34 eV. The steps and the error that follow are of that gap.", "In r²SCAN, G₀W₀'s two edge states lie 2.23 eV apart. With bare exact exchange in place of r²SCAN's exchange and correlation they would lie 14.4 eV apart, so screening takes back 11.1 eV. The quasiparticles' weights Z are 0.73 at the top and 0.75 at the bottom.", "Convergence: 128 k-points, with the screening and the empty bands cut off at 100 eV, give an unconverged 3.37 eV between the final edge states. Extrapolating the mesh, from 32 and 128 points, changes that by 0.00 eV. The DFT code's own correction for the incomplete basis, taken from two further runs on that finer mesh, one without it and one with it and with the program's own choice of bands and screening cutoff, changes those states' separation by −0.03 eV. The numerical error is about ±0.25 eV, mostly from the basis. That error's share from the basis isn't measured for this crystal, but is taken as 40% of the correction, and at least 0.25 eV.", "The compact d levels of Ti converge very slowly with the basis in GW, so where they form a band edge, the gap rests on the DFT code's correction for that basis, and may be off by a few tenths of an eV. But its accuracy isn't established for Ti, where the error may be larger."], "on_the_method": {"caveats": ["The compact d levels of Ti converge very slowly with the basis in GW, so where they form a band edge, the gap rests on the DFT code's correction for that basis, and may be off by a few tenths of an eV. But its accuracy isn't established for Ti, where the error may be larger.", "The numerical error is about ±0.25 eV, mostly from the basis. That error's share from the basis isn't measured for this crystal, but is taken as 40% of the correction, and at least 0.25 eV."], "uncertainty_of_the_calculation": {"band gap": "0.25 eV"}}}, "run_times": {"this_calculation": ["G₀W₀@r²SCAN quasiparticle energies with their ground state, 2 runs (5 atoms, 167 bands, 100 eV screening cutoff): 39 s (32 k-points) and 4.0 min (128 k-points) on 4 vCPUs.", "G₀W₀@r²SCAN quasiparticle energies without the basis correction, with their ground state (5 atoms, 128 k-points, 167 bands, 100 eV screening cutoff): 32 s on 4 vCPUs (Intel Xeon).", "G₀W₀@r²SCAN quasiparticle energies with the basis correction, with their ground state (5 atoms, 128 k-points, 127 bands, 100 eV screening cutoff): 56 s on 4 vCPUs (Intel Xeon).", "r²SCAN single point with band energies (5 atoms, 128 k-points, bands at 12 k-points): 2 s on 4 vCPUs (AMD EPYC).", "r²SCAN+SOC single point with band energies (5 atoms, 128 k-points, with a search for the band edges over many further k-points): 47 s on 4 vCPUs (Intel Xeon).", "Together these used 28 vCPU-minutes."]}}